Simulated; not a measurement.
{"formula": "TiCoNiGe", "space_group": "I-4m2", "property": "magnetic ground state among collinear orders", "method": {"name": "r²SCAN", "program": "dft", "known_error": "On metals of V to Ni other than oxides and halides in our tests, it told rightly whether a magnet has a net moment or is an antiferromagnet in 82 of 96, made strong magnets' net moments 14% too large on average, and gave moments to 13 of 22 that have no magnetic order. Its competing phases and elements may have used any of our builds. Put on one zero, their energies agreed within 0.13 meV per atom in nine of ten, but about one magnetic run in fifty ended in another state."}, "notes": ["The moments are spins alone, and a site's is that within a sphere whose radius is about 0.4 of its atom's shortest bond.", "Moments that are too large can reverse the polarisation's sign, as they do in iron.", "r²SCAN puts the magnetic metals Cr, Fe and Co too low in energy beside many of their compounds, so one that has been made can seem unstable, most of all where that element is among its competing phases.", "In our tests r²SCAN made most magnetic metals' net moments too large, a few by over half. A weak moment can be several times too large, and even a large one may not be real."], "caution": "Some of these results are doubtful; see the notes after them.", "values": {"magnetic_order": "ferromagnetic", "kind_of_order_is_decided_in_this_method": true, "net_moment_μB_per_formula_unit": 1.25, "magnetisation_T": 0.29, "site_moments_μB": {"Ti": -0.11, "Co": 1.12, "Ni": 0.34, "Ge": 0.03}, "spin_polarisation_at_fermi_level_percent": -35, "list_of_orders": [{"order": "parallel spins", "energy_meV_per_magnetic_atom": 0}, {"order": "spins opposed in none of the Co–Co pairs at 3.90 Å, half at 4.26 Å and all at 6.50 Å", "energy_meV_per_magnetic_atom": 29}, {"order": "spins opposed in none of the Co–Co pairs at 3.90 Å, all at 4.26 Å and none at 6.50 Å", "energy_meV_per_magnetic_atom": 48}, {"order": "spins opposed in all of the Co–Co pairs at 3.90 Å, half at 4.26 Å and none at 6.50 Å", "energy_meV_per_magnetic_atom": 53}]}, "structure": {"cell": {"a": 3.901, "c": 6.494}, "sites": [["Ti", "2a", 0, 0, 0], ["Co", "2c", 0, 0.5, 0.25], ["Ni", "2d", 0, 0.5, 0.75], ["Ge", "2b", 0, 0, 0.5]], "relaxed_in": "r²SCAN", "starting_structure": "a calculated one from the Alexandria database"}, "ground_state": {"method": "r²SCAN", "program": "dft", "energy_above_hull_meV_per_atom": 109}, "notes_on_the_results": {"notes": ["By their coarse meshes of k-points, the list's energies can be several meV off.", "The polarisation is averaged over about 0.1 eV, and is negative since it favours the minority spin.", "This is the lowest state found from ten collinear starts. The list's distances and energies, per Co, are from rougher runs with fewer k-points, on the structure relaxed from parallel spins. With the two compared states relaxed and with the full k-points, the best other state of short period (spins opposed in none of the pairs at 3.90 Å, all at 4.26 Å and none at 6.50 Å) lies 47 meV per Co higher. An order that turns over less often, as with two layers up and two down, or unevenly, as with one spin in four, lies closer to parallel spins, at +27 meV per Co with the full k-points, but isn't counted as the best other state. The list leaves out further states, from +63 up."]}}